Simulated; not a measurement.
{"fragment": "SiH3CH3", "formula": "SiCH6", "covered_by": "CH3*, 12 in the cell, or 7.9 a nm²", "face": "TaSi₂(10-12)", "about": "Part of a network of reactions for the thermal atomic layer deposition of TaSi2 on itself. The slab was cut from the crystal at rev-vdW-DF2's lattice (a = 4.800, c = 6.586 Å), and is 7.6 Å thick, with its lowest 52% of atoms held and Si outermost. In rev-vdW-DF2 it had the lowest surface energy of 24 endings of 6 low-index faces that aren't polar, each in its smallest cell, at chemical potentials midway between those of the film's equilibria with its two neighbouring solids. In rev-vdW-DF2's tests of this slab with Cl, CO and an adatom, a finer k-mesh than the energies' moved an energy of adsorption by up to 0.009 eV (0.6%), a wider cell (where the site was the same) by 0.01 eV (0.7%), and more held layers by 0.06 eV (3.8%), where the percentages are of those energies' mean size.", "method": "Plane-wave PAW DFT in our DFT code. rev-vdW-DF2 made the structures and vibrations, from starts that learned potentials proposed, and r²SCAN+rVV10, optB88-vdW and RPBE are single points on those structures. optB88-vdW is close kin to rev-vdW-DF2, so their agreement shows little. RPBE has no dispersion, so it binds large fragments too weakly, to the slab and to each other. A star marks what is adsorbed. Energies are electronic, with no zero-point energy unless they say so. PET-MAD ran with D3 dispersion. The slab is Ta27Si60, with its lowest 45 atoms held, in a cell of 1.53 nm² by 27.5 Å, with a dipole correction. Its k-mesh is 2×2 shifted for structures and 3×3 shifted for energies, which are extrapolated from a Gaussian smearing of 0.2 eV. Each energy had a search for lower electronic states. rev-vdW-DF2's also tested for a magnet, and the other methods have spin only where it found one. In a bond or a structure the slab's atoms are marked (s) and the layer's (l), and z is from the slab's highest atom under the layer alone. Atoms count as bonded within 1.22 times the sum of their covalent radii plus 0.1 Å, and hollows of different stacking aren't told apart. Wavenumbers are with the slab held still, so by the reduced mass the stretch of a bond to one of its atoms is too low, by up to about half where that atom is much the lighter. The layer is held still too, so the stretch of a heavy atom's bond to one of its light atoms can be several times too low. The layer's copies are spectators, and whatever the equation names is added to them. Every structure has that same count, which stay whole on the slab but are arranged anew, and its energy is taken against the layer alone, as its own search arranged it, which needn't be the lowest way. What is added can squeeze the spectators into the rest of a small cell, which can cost more than on a wide face at this coverage. Only a metal atom that is added, bare or in a complex, may bond to spectators, and not if one of its ligands is their like. Any other bond to one counts as another species, and so as another step. Whether such a layer would form, or last at a process's temperature, isn't tested here.", "the_layer_alone_in_rev-vdW-DF2": {"copies_by_their_bonds": {"C to 1 Si": 7, "C to 1 Si and 1 Ta; H to 1 Ta": 3, "C to 1 Ta": 2}, "it_rebuilds_the_face": "It moves atoms of the slab by up to about 1.1 Å."}, "known_errors": ["Against 9 binding energies of H, O and small molecules on Ru, Rh and Ir, derived from measurements, the mean absolute error was 0.33 eV (29% of the mean size) in rev-vdW-DF2, 0.49 (43%) in r²SCAN+rVV10, 0.33 (29%) in optB88-vdW and 0.29 (25%) in RPBE. In rev-vdW-DF2, all of them were too strong. RPBE's error is mostly that of NH₃ and two alkanes, which it binds too weakly or not at all. In rev-vdW-DF2, 7 differences between them of over 0.2 eV (0.61 on average) were 25% off, and 100% had the right sign. So rev-vdW-DF2 missed our pass mark (0.2 eV and 25%, with differences under 50% off and 85% right in sign). Trends between faces are barely tested. No measured case had a halogen, a precursor or a large ligand, or was on Mo or a compound.", "That check is of clean faces. Among spectators only two values were checked, water's binding among O on Ru and CO's barrier to burning among O on Rh (with 0.44 of a layer, against the measured 0.5), and the mean absolute error was 0.18 eV (20% of the mean size) in rev-vdW-DF2, 0.33 (37%) in r²SCAN+rVV10, 0.18 (21%) in optB88-vdW and 0.27 (30%) in RPBE. These are too few for a pass.", "A lower arrangement may exist. A fragment that is no step's reactant has seldom had such a start.", "Of 161 random states and tops on covered faces, a search twice as long from another seed found one lower by over 0.1 eV for 29 (18%), by 1.12 eV at most, and only a higher one for 25. It found one for 1 of the 2 that had none.", "In 14 random cases with no spin in the narrower cells, VASP's r²SCAN+rVV10 gave the saddles' heights over their two ends within 0.008 eV of this program's on average (1.0% of their mean size), and 0.04 eV at worst."], "search": "The learned potential PET-MAD relaxed 112 starts, and then 144 changes to the lowest. The starts brought the free molecule down onto the layer or into a hole in it, or took its poses from the clean face, so a lower form may lie behind a barrier. Some were set aside, as one of the slab's atoms left its site (6 starts); it broke up (1 start). Another learned potential relaxed the lowest again. DFT relaxed 5 of the proposed structures.", "reaction": "SiH3CH3(g) → SiH3CH3*", "its_energy_eV": {"covered": {"r²SCAN+rVV10": -0.14, "optB88-vdW": -0.13, "RPBE": 0.91, "signs": "differ, but only by RPBE's"}}, "entrance": "PET-MAD pressed the molecule through the layer onto the slab and lifted it off in several ways, and DFT relaxed only the highest point of the lowest one or two, with the height of its centre held and springs that keep its bonds from stretching far, which can raise it. A point whose layer then moved by over 0.8 Å is passed over, so the easiest way in may be lower. It lay 4.3 Å from the slab, and at -0.11 eV against the free molecule in rev-vdW-DF2. So no clear barrier over the gas was seen, but the potential may hide one further in. The layer moved by up to 0.4 Å in that relaxation, so a point further in may lie higher.", "in_rev-vdW-DF2": {"bonded": "Si to 1 Ta; H to 1 Ta", "bonds_to_the_slab_Å": {"Si5–Ta(s)": [2.73], "H7–Ta(s)": [1.83]}, "own_bonds_Å": {"C1–H2": 1.1, "C1–H3": 1.1, "C1–H4": 1.1, "C1–Si5": 1.91, "Si5–H6": 1.5, "Si5–H7": 1.87, "Si5–H8": 1.5}, "bader_charge_e": -0.44, "bader_charges_e": {"C1": -0.67, "H2": -0.0, "H3": 0.0, "H4": -0.01, "Si5": 2.01, "H6": -0.66, "H7": -0.45, "H8": -0.66}, "work_function_eV": {"the_layer_alone": 3.55, "with_it": 3.81}, "wavenumbers_cm-1": "90 135 152 182 220 250 510 548 646 658 666 706 854 865 995 1220 1403 1409 1694 2083 2112 2944 3013 3036", "to_the_nearest_spectators_Å": ["H8–H(l) 1.94", "H4–H(l) 1.95", "H6–H(l) 2.06"], "structure_Å": "C1 0.00 0.00 2.82; H2 -0.89 -0.48 3.26; H3 0.65 0.31 3.65; H4 -0.34 0.90 2.30; Si5 0.96 -1.23 1.72; H6 0.75 -2.53 2.43; H7 -0.51 -1.45 0.59; H8 2.39 -0.93 2.04; Ta(s) 0.47 -1.50 -0.95; H(l) 4.32 -0.73 1.93; H(l) -0.57 2.68 1.53; H(l) -0.99 -3.57 2.08"}, "notes": ["On the clean face it relaxed to SiHCH3* + 2 H*."], "doubts": ["Some of these results are doubtful; see the notes after them."], "notes_on_the_results": {"doubts": ["SiH3CH3*, with the layer, moves an atom of the slab by about 1.76 Å, so it doesn't simply lie on the face as that was cut.", "In rev-vdW-DF2 1 of 5 starts of SiH3CH3* didn't stay as they were. The lowest of those became SiH2CH3* + H*, 0.12 eV above the given state, which may be short-lived."]}, "run_times": ["a search for a fragment's layers with the learned potential PET-MAD (167 atoms): 6,184 s on 16 vCPUs (AMD EPYC).", "anneals by molecular dynamics, and relaxations with a learned potential, and not DFT (135 atoms): 141 s on one shared H100.", "relaxations with a learned potential, and not DFT, 2 runs (135 to 143 atoms): 1 to 2 s each on one shared H100.", "rev-vdW-DF2 relaxation of a slab in our DFT code, 10 runs (135 to 143 atoms): 178 to 1,404 s each on 16 vCPUs (AMD EPYC, Intel Xeon).", "rev-vdW-DF2 single point on a slab in our DFT code, with a search for lower electronic states, 8 runs (135 to 143 atoms): 101 to 1,307 s each on 16 vCPUs (AMD EPYC, Intel Xeon).", "a search for a fragment's poses with the learned potential PET-MAD (95 atoms): 370 s on 16 vCPUs (AMD EPYC).", "a search for a fragment's poses among spectators with the learned potential PET-MAD (143 atoms): 2,199 s on 16 vCPUs (AMD EPYC).", "r²SCAN+rVV10 single point on a slab in our DFT code, with a search for lower electronic states, 4 runs (135 to 143 atoms): 220 to 793 s each on 16 vCPUs (AMD EPYC, Intel Xeon).", "optB88-vdW single point on a slab in our DFT code, with a search for lower electronic states, 4 runs (135 to 143 atoms): 94 to 202 s each on 16 vCPUs (AMD EPYC, Intel Xeon).", "RPBE single point on a slab in our DFT code, with a search for lower electronic states, 4 runs (135 to 143 atoms): 70 to 118 s each on 16 vCPUs (AMD EPYC, Intel Xeon).", "rev-vdW-DF2 force constants of an adsorbate by finite differences in our DFT code, 2 runs (143 atoms): 580 to 938 s each on 16 vCPUs (AMD EPYC).", "rev-vdW-DF2 relaxation with a molecule's height held in our DFT code, with the learned potential PET-MAD choosing the steps (143 atoms): 397 s on 16 vCPUs (Intel Xeon)."]}